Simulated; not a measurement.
{"formula": "Bi12GeO20", "space_group": "I23", "property": "core-level shift in X-ray photoemission", "of": {"line": "Ge 3d", "reference": "germanium, in space group 227"}, "method": {"name": "r²SCAN without spin–orbit coupling, with a core electron taken out of one atom in a supercell of 33 atoms, and the valence electrons relaxed (ΔSCF). Our own script subtracts the reference crystal's result", "program": "VASP 6.6.1, with our DFT code and pydefect 0.10.1 for a charged supercell's images", "known_error": "In our tests on 16 lines of oxides with a gap, 11 shifts were 0.4 to 1.5 eV above the measured ones, by 1.1 on average, and the others, which were Ti's and those of the narrow-gap Bi₂O₂Se, were up to 0.8 below them."}, "notes": ["The hole leaves the supercell charged. The screening part includes a correction of +0.45 eV for its periodic images, with the electrons' permittivity of 5.7 that our DFT code gives in r²SCAN.", "Where Ge is bonded to oxygen or fluorine, as here, its line is less sure than usual. In our tests on oxides, a second code's shifts differed from VASP's by 0.3 to 0.5 eV.", "Counted from the valence band's top, as the known error's measurements of such crystals are too, a shift tells as much of that top as of the atom's charge. Counted from the Fermi level, as most spectra are, the line would lie higher by up to that top's real distance from the conduction band. The top is r²SCAN's, whose error differs between kinds of state, so a small shift between two crystals with unlike tops may be the functional's.", "The reference is counted from its valence band's top, so the shift is higher than it would be from its Fermi level, by up to its gap. The reference's hole is corrected for its periodic images, and that is subtracted with it.", "A positive shift is a higher binding energy than the reference's. The initial-state part is from the level's depth in the ground state, and the screening part is positive where the hole is screened less well than in the reference. Satellites, vibrations and surfaces are left out.", "The level's depth is from the crystal's own cell, and the screening part from two runs of the supercell with the same settings, with the hole and without. There the hole's atom is a species of its own, and the others may have softer PAW files.", "The reference was calculated at its measured structure.", "The remaining notes are on the crystal's structure and ground state.", "With spin–orbit coupling a gap in r²SCAN is usually too narrow, so it needn't be nearer the real one than the gap without."], "caution": "The crystal's structure or ground state is in some doubt; see the notes after the results.", "structure": {"cell": {"a": 10.191}, "sites": [["Bi", "24f", 0.0165, 0.1762, 0.6813], ["Ge", "2a", 0, 0, 0], ["O", "8c", 0.1003, 0.1003, 0.1003], ["O", "8c", 0.3049, 0.3049, 0.3049], ["O", "24f", 0.0127, 0.3663, 0.2515]], "relaxed_in": "r²SCAN", "starting_structure": "a measured one from the Crystallography Open Database"}, "values": {"binding_energy_from_the_valence_band_top_eV": 28.12, "binding_energy_shift_eV": -1.24, "initial_state_part_eV": -1.96, "screening_part_eV": 0.72, "counted_from": "the valence band's top", "reference_counted_from": "the valence band's top"}, "ground_state": {"method": "r²SCAN", "program": "our DFT code", "energy_above_hull_meV_per_atom": 0, "magnetic_order": "none"}, "notes_on_the_results": {"notes": ["The remaining notes are on the crystal's structure and ground state.", "The ground state's band edges weren't searched for again with spin–orbit coupling, so its gap with that may be too wide.", "Without spin–orbit coupling, a wide gap in r²SCAN of an oxide of Bi is typically within about 10% of the measured edge of absorption."]}, "run_times": {"this_property": ["Our DFT code, r²SCAN DFPT permittivity and Born charges with their ground state (33 atoms, 32 k-points, 160-point k-mesh for the field's response in a reduced basis): 8.1 min on 16 vCPUs (AMD EPYC).", "Our DFT code, r²SCAN DFPT permittivity and Born charges with their ground state (2 atoms, 9×9×9 k-mesh, 12×12×12 non-uniform k-mesh for the field's response in a reduced basis): 34 s on 4 vCPUs (Intel Xeon).", "pydefect, image-charge correction, 2 runs: 2 s each on 4 vCPUs.", "Its runs, timed or not, include those on its reference."]}}